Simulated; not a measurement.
{"formula": "BaIrSb2", "space_group": "R-3m", "property": "optical response and colour of a metal", "method": {"name": "r²SCAN+rVV10", "program": "dft", "known_error": "In our tests on 21 metals, its reflectance near 633 nm missed the measured one by 4 percentage points in the median, but by 19 to 28 in copper, TiN and AuAl₂, and in an earlier test by 38 in VN."}, "notes": ["The spectrum is that of independent particles, without local fields or spin–orbit coupling. The free electrons' damping isn't calculated, but taken as 0.1 eV. The transitions between bands are smeared by 0.1 eV, and their lifetimes, which would smooth peaks and dips, are left out.", "A reflectance is a flat surface's at normal incidence, and the colour is that of its mirror reflection in daylight. They and ε are means over polarisations. The film is free-standing and has that mean ε, and the sunlight is AM1.5G. The sphere is far smaller than the wavelength, and a value for a range is a mean over photon energy.", "The lowest plasmon is taken as the first energy at which ε₁ rises through zero with an ε₂ under 2, or under 5 if that zero is sharp. The strongest peak of energy loss can lie far higher. Over 8 eV ε₁ often grazes zero, so the plasmon can be many eV wide, and another zero could have counted. Its energy hasn't been tested against measurement."], "caution": "The crystal's structure or ground state is in some doubt; see the notes after the results.", "structure": {"cell": {"a": 4.383, "c": 19.425}, "sites": [["Ba", "3a", 0, 0, 0], ["Ir", "3b", 0, 0, 0.5], ["Sb", "6c", 0, 0, 0.2179]], "relaxed_in": "r²SCAN+rVV10", "starting_structure": "a calculated one from the Alexandria database"}, "values": {"unscreened_plasma_energy_of_free_electrons_eV": 3.36, "least_unscreened_plasma_energy_over_polarisations_eV": 2.86, "polarisation_of_plasmon_and_onset": "across c", "lowest_plasmon_eV": 13.09, "interband_onset_eV": null, "reflectance_percent": {"450 nm": 37, "550 nm": 39, "633 nm": 35, "650 nm": 34}, "permittivity_at_633_nm": {"ε1": 8.4, "ε2": 8.8}, "interband_ε2": {"0.5 eV": 21, "0.75 eV": 20, "1 eV": 14, "1.25 eV": 7.5, "1.5 eV": 9.9, "2 eV": 8.9, "3 eV": 10, "5 eV": 11}, "colour_CIELAB": {"L*": 68, "a*": -4, "b*": 1, "C*": 4}, "sunlight_absorbed_by_an_opaque_piece_percent": 59, "daylight_through_a_10_nm_film_percent": 37, "width_of_hyperbolic_range_eV": 0.0, "absorption_of_a_small_sphere_in_water_um2_per_um3": {"400 to 700 nm": 12, "700 to 1350 nm": 9.0}, "mean_interband_ε2_from_800_to_2500_nm": 14}, "ground_state": {"method": "r²SCAN+rVV10", "program": "dft", "energy_above_hull_meV_per_atom": 90, "magnetic_order": "none"}, "notes_on_the_results": {"notes": ["The free electrons' plasma energy is 3.36 eV (3.6 across c and 2.9 along c). The plasmon is given for light polarised across c, where the crystal conducts best. That polarisation's ε₁ first rises through zero at 1.17 eV, but with an ε₂ of 11 that is too damped to count as a plasmon. The lowest zero that is sharp, or has little loss, is the plasmon at 13.09 eV.", "Up to 8 eV, the mean ε₂ of the transitions between bands has a local peak of 12 at 2.4 eV. For light polarised across c, the ε₂ of the transitions between bands is already over 1 at 0.3 eV, the lowest energy that is looked at, so no onset is given. A clear window, in which it stays under 1 just above the plasmon, is looked for only where the plasmon lies under 5 eV.", "At 633 nm, depending on the polarisation, it reflects 37% across c and 31% along c, a contrast of 6 points.", "Between 0.5 and 5 eV, a small sphere of it in water absorbs with its most prominent peak at 1.20 eV, where its cross-section for each volume is 14 μm² per μm³ and ε is −1.4 + 4.9i for the polarisation that absorbs most. By 5 eV that cross-section has risen further, to 40. The sphere's plasmon needs ε₁ near −3.5 and a small ε₂.", "From 5.14 eV to 5.87 eV, ε₁ is negative for one polarisation and positive for another, and that is the widest of several such stretches. But to count as hyperbolic it has to be larger in size than ε₂ in both, and no such range is 0.05 eV wide. Within that stretch it comes nearest at 5.64 eV, where ε is −1.8 + 9.3i across c and 1.5 + 6.6i along c.", "The remaining notes are on the crystal's structure and ground state.", "The crystal lies 90 meV per atom above another structure of this formula, one from OQMD in space group Cmcm."]}, "run_times": {"this_property": ["r²SCAN+rVV10 single point with independent-particle optics (4 atoms, 675 k-points, 70 bands, k·p interpolation between the k-points): 54 s on 4 vCPUs (Intel Xeon)."]}}